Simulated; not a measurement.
{"formula": "SrCaAgBi", "space_group": "F-43m", "property": "orbital make-up of the electronic states", "method": {"name": "r²SCAN+rVV10, with Löwdin's projections of the states", "program": "our DFT code", "known_error": "In our tests on 61 crystals, our DFT code and VASP agreed within 0.05 eV on a centre and 1 point on a share nine times in ten, but another choice of orbitals often changes a share by 10 to 60% of itself, and typically moves a centre by 0.1 eV, or by 0.3 for an early metal's d and 0.7 for a metal's p."}, "notes": ["Our DFT code projects the states on free atoms' orbitals, made orthogonal by Löwdin's method, and our own script averages over energy, so counts and shares are approximate.", "A shell's centre is the mean energy of the middle 80% of its filled states, over all its element's atoms, and its marks are the means around their 10% and 90% points. Its count includes its share of the bonds, so a formally empty shell has one too.", "Energies are from the valence-band top, and states are counted down to −12 eV, or −17 for Bi 6s and Bi 6p. A shell may have gaps between its marks, so its centre is a mean and needn't be a level. Weight in a distant band can pull a mark far out, and the centre too.", "The shares of the highest filled and the lowest empty state are means over any states that are degenerate with them. Those within 0.3 eV can differ, since a flatter band nearby can outweigh that state.", "The empty d shells of Sr and Ca are projected on for the shares, and not for the counts.", "The d shells of Sr and Ca are wide enough to take in part of the neighbours' states, so their weight in the filled states can be too high.", "These states are calculated without spin–orbit coupling, which would split Bi 6p, and could mix or swap the make-up of the band edges.", "The remaining notes are on the crystal's structure and ground state.", "The ground state's two gaps alone don't show whether spin–orbit coupling has inverted the bands."], "caution": "Some of these results are doubtful; see the notes after them.", "structure": {"cell": {"a": 7.789}, "sites": [["Sr", "4a", 0, 0, 0], ["Ca", "4b", 0.5, 0.5, 0.5], ["Ag", "4c", 0.25, 0.25, 0.25], ["Bi", "4d", 0.75, 0.75, 0.75]], "relaxed_in": "r²SCAN+rVV10", "starting_structure": "a calculated one from the Alexandria database"}, "values": {"filled_shells": {"Ag 4d": {"electrons_per_atom": 9.9, "centre_eV": -5.03, "lower_mark_eV": -5.1, "upper_mark_eV": -4.9}, "Bi 6s": {"electrons_per_atom": 1.8, "centre_eV": -11.16, "lower_mark_eV": -11.3, "upper_mark_eV": -9.8}, "Bi 6p": {"electrons_per_atom": 4.7, "centre_eV": -2.6, "lower_mark_eV": -4.3, "upper_mark_eV": -1.4}}, "shares_within_0.3_eV_of_the_valence_band_top_percent": {"Bi 6p": 29, "Sr 4d": 15, "Ca 3d": 14, "Bi 6s": 3, "Ag 4d": 1, "the rest": 38}, "shares_within_0.3_eV_of_the_conduction_band_bottom_percent": {"Sr 4d": 28, "Ca 3d": 20, "Bi 6s": 7, "Bi 6p": 5, "the rest": 39}, "shares_of_the_highest_filled_state_percent": {"Bi 6p": 11, "Ca 3d": 8, "Bi 6s": 7, "Sr 4d": 5, "Ag 4d": 1, "the rest": 69}, "shares_of_the_lowest_empty_state_percent": {"Sr 4d": 43, "Ca 3d": 28, "Bi 6s": 10, "the rest": 19}}, "ground_state": {"method": "r²SCAN+rVV10", "program": "our DFT code", "energy_above_hull_meV_per_atom": 102, "magnetic_order": "none"}, "notes_on_the_results": {"notes": ["The rest of the states lies in shells that aren't named, such as most elements' outer s, or in no orbital, as between the atoms. At the highest filled state it is so large that the named shells are a poor description. Most metals' empty p shells aren't projected on, so their neighbours' counts and shares take in part of that weight.", "The remaining notes are on the crystal's structure and ground state.", "In r²SCAN+rVV10, a gap as narrow as this crystal's is often half the real one, or less."]}, "run_times": {"this_property": ["Our DFT code, r²SCAN+rVV10 single point with density of states, 2 runs (4 atoms, 7×7×7 k-mesh, 13×13×13 k-mesh for the density of states): 18 to 20 s each on 4 vCPUs (AMD EPYC).", "Of these, the runs added for the analysis of the shells (methods run: r²SCAN+rVV10) used 80 vCPU-seconds.", "Of these, the runs added for the analysis of the band edges (methods run: r²SCAN+rVV10) used 72 vCPU-seconds.", "A calculation may also rest on runs that weren't added for it."]}}